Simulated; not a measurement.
{"formula": "KHgSbSe3", "space_group": "P2_1/m", "property": "orbital make-up of the electronic states", "method": {"name": "r²SCAN+rVV10, with Löwdin's projections of the states", "program": "our DFT code", "known_error": "In our tests on 61 crystals, our DFT code and VASP agreed within 0.05 eV on a centre and 1 point on a share nine times in ten, but another choice of orbitals often changes a share by 10 to 60% of itself, and typically moves a centre by 0.1 eV, or by 0.3 for an early metal's d and 0.7 for a metal's p."}, "notes": ["Our DFT code projects the states on free atoms' orbitals, made orthogonal by Löwdin's method, and our own script averages over energy, so counts and shares are approximate.", "A shell's centre is the mean energy of the middle 80% of its filled states, over all its element's atoms, and its marks are the means around their 10% and 90% points. Its count includes its share of the bonds, so a formally empty shell has one too.", "Energies are from the valence-band top, and states are counted down to −17 eV. A shell may have gaps between its marks, so its centre is a mean and needn't be a level. Weight in a distant band can pull a mark far out, and the centre too.", "The shares of the highest filled and the lowest empty state are means over any states that are degenerate with them. Those within 0.3 eV can differ, since a flatter band nearby can outweigh that state.", "The rest of the states lies in shells that aren't named, such as most elements' outer s, or in no orbital, as between the atoms. Most metals' empty p shells aren't projected on, so their neighbours' counts and shares take in part of that weight.", "These states are calculated without spin–orbit coupling, which would split Hg 5d, Sb 5p and Se 4p.", "The remaining notes are on the crystal's structure and ground state.", "The gap in r²SCAN+rVV10 is typically 20 to 30% too narrow, by our tests."], "structure": {"cell": {"a": 8.764, "b": 4.232, "c": 9.94, "beta": 102.73}, "sites": [["K", "2e", 0.1907, 0.25, 0.2441], ["Hg", "2e", 0.1032, 0.25, 0.6166], ["Sb", "2e", 0.6662, 0.25, 0.1232], ["Se", "2e", 0.1167, 0.25, 0.8874], ["Se", "2e", 0.565, 0.25, 0.8575], ["Se", "2e", 0.7761, 0.25, 0.4859]], "relaxed_in": "r²SCAN+rVV10", "starting_structure": "a calculated one from the Alexandria database"}, "values": {"filled_shells": {"K 3p": {"electrons_per_atom": 6.0, "centre_eV": -13.53, "lower_mark_eV": -13.7, "upper_mark_eV": -13.2}, "Hg 5d": {"electrons_per_atom": 10.0, "centre_eV": -6.42, "lower_mark_eV": -6.8, "upper_mark_eV": -5.4}, "Sb 5s": {"electrons_per_atom": 1.9, "centre_eV": -7.94, "lower_mark_eV": -12.2, "upper_mark_eV": -0.7}, "Sb 5p": {"electrons_per_atom": 2.4, "centre_eV": null, "lower_mark_eV": null, "upper_mark_eV": -1.8}, "Se 4p": {"electrons_per_atom": 4.8, "centre_eV": -1.93, "lower_mark_eV": -5.1, "upper_mark_eV": -0.4}}, "shares_within_0.3_eV_of_the_valence_band_top_percent": {"Se 4p": 81, "Sb 5s": 10, "Sb 5p": 3, "Hg 5d": 3, "the rest": 3}, "shares_within_0.3_eV_of_the_conduction_band_bottom_percent": {"Sb 5p": 57, "Se 4p": 20, "the rest": 22}, "shares_of_the_highest_filled_state_percent": {"Se 4p": 80, "Sb 5s": 13, "Sb 5p": 4, "Hg 5d": 1, "the rest": 2}, "shares_of_the_lowest_empty_state_percent": {"Sb 5p": 61, "Se 4p": 15, "the rest": 23}}, "ground_state": {"method": "r²SCAN+rVV10", "program": "our DFT code", "energy_above_hull_meV_per_atom": 38, "magnetic_order": "none"}, "notes_on_the_results": {"notes": ["Part of Sb 5p lies far down, among the s bands, which pull its lower mark down to −10.5 eV, and can pull its centre too, which comes out at −3.80 eV, so neither is given as a value.", "The highest energy at which K 3p holds most of the states is −13.26 eV, with no empty range between that and the next filled states."]}, "run_times": {"this_property": ["Our DFT code, r²SCAN+rVV10 single point with density of states (12 atoms, 54 k-points, 546-point k-mesh for the density of states): 54 s on 16 vCPUs (Intel Xeon)."]}}